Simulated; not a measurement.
{"formula": "Bi8Se9", "space_group": "R-3m", "property": "phonon-limited electrical resistivity", "method": {"name": "An attempt at harmonic phonons and their coupling to the electrons by linear response in r²SCAN, without spin–orbit coupling", "program": "dft", "known_error": "In our tests it gave 0.35 to 1.6 times the measured resistivities of 37 compounds, and typically 0.85 times."}, "notes": ["The run wasn't on the structure given, but on the one to which it relaxes again in r²SCAN without dispersion forces."], "caution": "The crystal's structure or ground state is in some doubt; see the notes after the results.", "values": {"resistivity_300K_microohm_cm": null}, "structure": {"cell": {"a": 4.19, "c": 99.802}, "sites": [["Bi", "6c", 0, 0, 0.1154], ["Bi", "6c", 0, 0, 0.1755], ["Bi", "6c", 0, 0, 0.3525], ["Bi", "6c", 0, 0, 0.4106], ["Se", "3a", 0, 0, 0], ["Se", "6c", 0, 0, 0.0621], ["Se", "6c", 0, 0, 0.2367], ["Se", "6c", 0, 0, 0.2989], ["Se", "6c", 0, 0, 0.4643]], "relaxed_in": "r²SCAN+rVV10", "starting_structure": "a calculated one from the Materials Project"}, "ground_state": {"method": "r²SCAN+rVV10", "program": "dft", "energy_above_hull_meV_per_atom": 4, "magnetic_order": "none"}, "notes_on_the_results": {"notes": ["No value is given. On its mesh of k-points, and without spin–orbit coupling, r²SCAN gives it a gap of about 0.1 eV, so the linear response wasn't started. The crystal may be a semiconductor, or a semimetal whose small pockets that mesh misses.", "The remaining notes are on the crystal's structure and ground state.", "The ground state's bands, in r²SCAN+rVV10, touch or overlap only slightly, and that functional can close a real gap.", "Spin–orbit coupling takes the ground state's density of states at the Fermi level from 0.04 to 0.09 per eV per atom."]}, "run_times": {"this_property": ["r²SCAN single point (17 atoms, 49 k-points): 13 s on 4 vCPUs (AMD EPYC).", "r²SCAN relaxation, 2 runs (17 atoms, 6 steps): 12 s (49 k-points) and 12 s (100 k-points) on 16 vCPUs (AMD EPYC).", "Together these used 7.3 vCPU-minutes."]}}